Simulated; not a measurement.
{"formula": "MnSiF6", "space_group": "P2_1/c", "property": "orbital make-up of the electronic states", "method": {"name": "r²SCAN+U (U = 1.7 eV on Mn), with Löwdin's projections of the states", "program": "our DFT code", "known_error": "In our tests on eleven compounds of Cr to Ni, VASP's U, which acts on other orbitals than our DFT code's, gave the d states 1 to 9 points more of the valence edge, in one made the lowest empty state another band's, and moved the d states' centre up by up to 0.4 eV and the anion's p down by up to 0.6 in the five where those were compared, while another choice of orbitals often changes a share by 10 to 60% of itself."}, "notes": ["Our DFT code projects the states on free atoms' orbitals, made orthogonal by Löwdin's method, and our own script averages over energy, so counts and shares are approximate.", "A shell's centre is the mean energy of the middle 80% of its filled states, over all its element's atoms, and its marks are the means around their 10% and 90% points. Its count includes its share of the bonds, so a formally empty shell has one too.", "What a shell has below the lowest energy that is counted, as in the 2s bands of N, O and F, is left out, so its count can be short.", "Energies are from the valence-band top, and states are counted down to −12 eV. A shell may have gaps between its marks, so its centre is a mean and needn't be a level. Weight in a distant band can pull a mark far out, and the centre too.", "The U lowers the filled states of the shell that it acts on and raises the empty ones, so these figures depend on its size.", "The shares of the highest filled and the lowest empty state are means over any states that are degenerate with them. Those within 0.3 eV can differ, since a flatter band nearby can outweigh that state.", "The remaining notes are on the crystal's structure and ground state.", "In our tests on five chlorides and bromides, the gap in r²SCAN with a U was up to 1.5 eV too narrow. We have tested no fluoride, whose gap may be several eV too narrow.", "r²SCAN+U can choose the wrong magnetic order, or give one to a crystal that really has none."], "caution": "Some of these results are doubtful; see the notes after them.", "structure": {"cell": {"a": 5.069, "b": 5.28, "c": 8.896, "beta": 124.5}, "sites": [["Mn", "2a", 0, 0, 0], ["Si", "2d", 0.5, 0, 0.5], ["F", "4e", 0.1777, 0.172, 0.4492], ["F", "4e", 0.2851, 0.7306, 0.4506], ["F", "4e", 0.3819, 0.0206, 0.2802]], "relaxed_in": "r²SCAN+U (U = 1.7 eV on Mn)", "starting_structure": "a calculated one from the Alexandria database"}, "values": {"filled_shells": {"Mn 3d": {"electrons_per_atom": 5.1, "centre_eV": -1.23, "lower_mark_eV": -4.6, "upper_mark_eV": -0.1}, "Si 3p": {"electrons_per_atom": 0.6, "centre_eV": -6.55, "lower_mark_eV": -7.0, "upper_mark_eV": -4.5}, "F 2p": {"electrons_per_atom": 5.7, "centre_eV": -4.27, "lower_mark_eV": -7.0, "upper_mark_eV": -2.6}}, "shares_within_0.3_eV_of_the_valence_band_top_percent": {"Mn 3d": 75, "F 2p": 22, "the rest": 3}, "shares_within_0.3_eV_of_the_conduction_band_bottom_percent": {"F 2p": 3, "Mn 3d": 2, "Si 3p": 1, "the rest": 94}, "shares_of_the_highest_filled_state_percent": {"Mn 3d": 75, "F 2p": 22, "the rest": 2}, "shares_of_the_lowest_empty_state_percent": {"F 2p": 2, "the rest": 98}}, "ground_state": {"method": "r²SCAN+U", "program": "our DFT code", "energy_above_hull_meV_per_atom": 0, "magnetic_order": "antiferromagnetic", "kind_of_order_is_decided_in_this_method": false}, "notes_on_the_results": {"notes": ["The rest of the states lies in shells that aren't named, such as most elements' outer s, or in no orbital, as between the atoms. At the conduction-band bottom it is so large that the named shells are a poor description. Most metals' empty p shells aren't projected on, so their neighbours' counts and shares take in part of that weight.", "The remaining notes are on the crystal's structure and ground state.", "The magnetic order is undecided, since the lowest states are too close to rank with confidence.", "The gap depends on the order: in r²SCAN+U and on the same k-points, another state, with a net moment of 5.0 μB per formula unit, has a gap that is 0.33 eV narrower."]}, "run_times": {"this_property": ["Our DFT code, r²SCAN+U single point with density of states (16 atoms, 100 k-points, 968-point k-mesh for the density of states, spin-polarised): 2.2 min on 16 vCPUs (AMD EPYC)."]}}